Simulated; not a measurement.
{"formula": "Mg2Rh3Ge2", "space_group": "R3m", "property": "relaxed structure and formation energy", "method": {"name": "r²SCAN", "program": "dft", "known_error": "On alloys and other crystals with few anions or none in our tests, it missed measured formation enthalpies by 0.05 eV per atom and volumes by 1.5% on average. Its competing phases and elements may have used any of our builds. Put on one zero, their energies agreed within 0.13 meV per atom in nine of ten, but about one magnetic run in fifty ended in another state."}, "notes": ["A learned potential took the relaxation's first steps, and DFT finished it. No distortion of lower symmetry was looked for, except any that an order of spins or orbitals brings, so the crystal may be unstable against one.", "The hull is built from a list of measured and predicted phases of these elements, in the same method. Most of those were relaxed by a learned potential and then loosely by DFT, which in a few left the potential's cell as it was.", "In our tests the cohesive energies of 22 transition metals missed by 0.4 eV per atom on average, and a compound carries its elements' errors in proportion.", "The states at the Fermi level are averaged over about 0.1 eV.", "A label such as Mg1 counts that element's sites, in the structure's order.", "The formation energy is relative to hcp Mg, fcc Rh and diamond Ge.", "Our list of phases has no other structure of this formula, so none was compared."], "values": {"formation_energy_eV_per_atom": -0.565, "energy_above_hull_meV_per_atom": 59, "cohesive_energy_eV_per_atom": 4.49, "band_gap_eV": 0.0, "states_at_fermi_level_per_eV_per_atom": 0.54, "unenhanced_sommerfeld_coefficient_mJ_per_K2_per_mol_of_atoms": 1.28, "density_g_per_cm3": 7.73, "volume_Å3_per_atom": 15.42, "magnetic_order": "none", "dimensions_of_bonding": 3, "is_polar": true, "nearest_neighbours_Å": {"Mg–Rh": 2.51, "Rh–Ge": 2.53}, "neighbours": {"Mg1": "5 Rh (1 at 2.54, 1 at 2.67 and 3 at 2.70 Å) and 6 Ge (3 at 2.91 and 3 at 3.04 Å)", "Mg2": "7 Rh (3 at 2.51 and 4 at 2.71 Å) and 3 Ge at 2.88 Å [3 more Ge at 3.19 Å]", "Rh1": "4 Mg (3 at 2.51 and 1 at 2.54 Å), 4 Ge (1 at 2.53 and 3 at 2.66 Å) and 3 Rh at 2.96 Å", "Rh2": "4 Ge (3 at 2.55 and 1 at 2.66 Å), 4 Mg (3 at 2.70 and 1 at 2.71 Å) and 3 Rh at 2.91 Å", "Rh3": "4 Ge (3 at 2.62 and 1 at 2.64 Å), 4 Mg (1 at 2.67 and 3 at 2.71 Å) and 6 Rh (3 at 2.91 and 3 at 2.96 Å)", "Ge1": "7 Rh (1 at 2.53, 3 at 2.55 and 3 at 2.62 Å) and 3 Mg at 3.04 Å [3 more Mg at 3.19 Å]", "Ge2": "5 Rh (1 at 2.64 and 4 at 2.66 Å) and 6 Mg (3 at 2.88 and 3 at 2.91 Å)"}, "shortest_distances_of_other_pairs_Å": {"Mg–Mg": 3.91}, "lowest_mixture_of_other_formulas": [{"formula": "MgRh2Ge", "space_group": "Fm-3m", "share_of_atoms": 0.571, "formation_energy_eV_per_atom": -0.639, "structure_is_from": "the Materials Project"}, {"formula": "MgRhGe", "space_group": "Pnma", "share_of_atoms": 0.429, "formation_energy_eV_per_atom": -0.605, "structure_is_from": "Alexandria"}], "energy_above_that_mixture_meV_per_atom": 59}, "structure": {"cell": {"a": 4.264, "c": 20.566}, "sites": [["Mg", "3a", 0, 0, 0], ["Mg", "3a", 0, 0, 0.481], ["Rh", "3a", 0, 0, 0.1234], ["Rh", "3a", 0, 0, 0.6125], ["Rh", "3a", 0, 0, 0.87], ["Ge", "3a", 0, 0, 0.2467], ["Ge", "3a", 0, 0, 0.7418]], "relaxed_in": "r²SCAN", "before_relaxation": {"source": "a calculated one from the Open Quantum Materials Database", "space_group": "R3m", "cell": {"a": 4.296, "c": 20.796}, "sites": [["Mg", "3a", 0, 0, 0], ["Mg", "3a", 0, 0, 0.4821], ["Rh", "3a", 0, 0, 0.1229], ["Rh", "3a", 0, 0, 0.613], ["Rh", "3a", 0, 0, 0.8701], ["Ge", "3a", 0, 0, 0.2467], ["Ge", "3a", 0, 0, 0.7418]]}}, "notes_on_the_results": {"notes": ["No lower state came from starting with parallel or opposed spins."]}, "run_times": {"relaxation_and_ground_state": ["The learned potential PET-MAD, first guess at the structure, which DFT may not use (7 atoms): 11 s on 4 vCPUs (AMD EPYC).", "r²SCAN single point, 12 runs: from 7 s (7 atoms, 320 k-points, light settings) to 18 s (14 atoms, 169 k-points, spin-polarised, light settings) on 4 vCPUs, summing to 2.5 min.", "r²SCAN relaxation (7 atoms, 392 k-points, 5 steps): 21 s on 4 vCPUs (AMD EPYC).", "r²SCAN single point with band energies (7 atoms, 500 k-points, bands at 213 k-points): 23 s on 4 vCPUs (AMD EPYC).", "Together these used 13 vCPU-minutes."]}}